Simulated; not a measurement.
{"formula": "BaMn2Sb2", "space_group": "I4/mmm", "property": "sound speeds, the Debye temperature, and rough estimates of the thermal conductivity", "method": {"name": "Christoffel's equation for sound, starting from the crystal as relaxed in rVV10", "program": "VASP 6.6.1", "run_in": "rVV10", "by_quantity": ["Debye temperature, longitudinal speed of sound, transverse speed of sound: rVV10, from the elastic constants"], "in_general": "The elastic constants, from strained cells in the ground state's own method, give the speeds and the Debye temperature. Cahill's model gives the conductivity of a glass, and Slack's formula a rough one for the crystal, with no scattering calculated and the anharmonicity guessed from Poisson's ratio. In our test on 51 measured crystals, with r²SCAN's elastic constants, Slack's was typically off by a factor of 2.6, either way. The ground state's own program gives the stresses. Our own scripts fit the elastic constants to them, and apply the published formulas."}, "structure": {"cell": {"a": 4.367, "c": 14.309}, "sites": [["Ba", "2a", 0, 0, 0], ["Mn", "4d", 0, 0.5, 0.25], ["Sb", "4e", 0, 0, 0.3629]], "relaxed_in": "rVV10", "starting_structure": "a calculated one from the Materials Project"}, "values": {"longitudinal_sound_speed_of_a_polycrystal_in_km/s": 3.31, "shear_sound_speed_of_a_polycrystal_in_km/s": 1.76, "Debye_mean_of_the_sound_speeds_in_km/s": 1.96, "highest_sound_speed_in_any_direction_in_km/s": 3.56, "lowest_sound_speed_in_any_direction_in_km/s": 1.53, "acoustic_impedance_of_a_polycrystal_in_MRayl": 19.8, "Debye_temperature_from_the_elastic_constants_in_K": 193, "least_lattice_thermal_conductivity_at_300_K_by_Cahill's_model_in_W/(m_K)": 0.41, "lattice_thermal_conductivity_at_300_K_by_Slack's_formula_in_W/(m_K)": 2.4}, "notes_on_the_results": {"notes": ["Sound, from the elastic constants by VASP's rVV10: in a polycrystal 3.31 km/s lengthwise and 1.76 in shear, from a bulk modulus of 40.7 GPa, a shear modulus of 18.5 GPa and a density of 5.97 g/cm³. Its acoustic impedance is 19.8 MRayl.", "The three waves' speeds in km/s are 3.56, 1.81 and 1.72 along a; 2.99, 1.72 and 1.72 along c. Over all directions they range from 1.53 to 3.56.", "Debye temperature: 193 K, from a mean speed of 1.96 km/s, which is over the single crystal's directions and weights the slowest waves most.", "Cahill's model gives 0.41 W/(m K) at 300 K for the conductivity that its lattice would have as a glass, which is roughly the least that it could have.", "Slack's formula gives 2.4 W/(m K) at 300 K, for 5 atoms in the primitive cell and a Grüneisen parameter of 1.79, which is only guessed from Poisson's ratio, 0.30. No scattering of phonons was calculated."]}, "run_times": {"this_calculation": ["The learned potential PET-OMat, finite-difference Hessian to precondition DFT's relaxation, 5 runs (5 atoms): 9 to 10 s each on 4 vCPUs (AMD EPYC), summing to 48 s.", "VASP, rVV10 relaxation in a fixed cell for the elastic constants, 5 runs (5 atoms, 16×16×16 k-mesh, spin-polarised): from 28 min (3 steps) to 4.1 h (5 steps) on 16 vCPUs, summing to 11 h.", "Together these used 178 vCPU-hours."]}}